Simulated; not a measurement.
{"formula": "Ba5Sr2Zn", "space_group": "Pbam", "property": "magnetic moments under pressure", "method": {"name": "r²SCAN, from cells of slightly less and more volume with the shape and atoms relaxed, at 0 K", "program": "dft", "known_error": "In our tests of r²SCAN on three strongly magnetic metals, the net moment's fall with pressure was within 12% of the measured one in two of them, but three times too small in YFe₂, and in 29 crystals whose d ln m/d ln V was 1 or more, another meta-GGA found no magnetic order in half, and typically differed by a factor of two in the rest."}, "notes": ["The remaining notes are on the crystal's structure and ground state.", "r²SCAN can give a metal moments that are too large, or that the real one lacks, and can choose the wrong order."], "caution": "Some of these results are doubtful; see the notes after them.", "structure": {"cell": {"a": 10.561, "b": 19.533, "c": 4.292}, "sites": [["Ba", "2a", 0, 0, 0], ["Ba", "4g", 0.0035, 0.2218, 0], ["Ba", "4h", 0.1865, 0.3979, 0.5], ["Sr", "4h", 0.1828, 0.6017, 0.5], ["Zn", "2c", 0, 0.5, 0]], "relaxed_in": "r²SCAN", "starting_structure": "a calculated one from the Alexandria database"}, "values": {"log_moment_slope_with_log_volume": 0.4, "hydrostatic_bulk_modulus_GPa": 10.2}, "ground_state": {"method": "r²SCAN", "program": "dft", "energy_above_hull_meV_per_atom": 40, "magnetic_order": "ferrimagnetic", "kind_of_order_is_decided_in_this_method": false}, "notes_on_the_results": {"notes": ["With 2% less and more volume (steps of 0.02 in ln V), and the shape and atoms relaxed, in the same magnetic order, the pressure changes by +0.21 and −0.20 GPa, which is a bulk modulus of 10.2 GPa. Each 1% of volume changes a by 0.29%, b by 0.39% and c by 0.32%.", "The integral of the spin density's size, which is 0.56 μB per atom, changes by −0.89% when squeezed and by +0.72% when stretched, so d ln m/d ln V is 0.40. The net moment changes by +0.005 and −0.008 μB per formula unit.", "Its elastic constants didn't settle whether the structure is mechanically stable, and these results are for it with its symmetry kept.", "The remaining notes are on the crystal's structure and ground state.", "The magnetic order is undecided, since a rougher run with opposed spins, which are slight within the atomic spheres, ended near or below parallel spins and wasn't followed up.", "A distortion to a lower symmetry shifts atoms by up to 0.06 Å, which is averaged out in the structure that is given."]}, "run_times": {"this_property": ["r²SCAN relaxation in a fixed cell, 6 runs (32 atoms, 54 k-points, spin-polarised): from 8.0 min (1 step) to 25 min (4 steps) on 16 vCPUs (Intel Xeon), summing to 1.8 h."]}}